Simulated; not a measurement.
{"formula": "Sr4V2O4(Se2O5)(SeO3)4", "space_group": "Fdd2", "property": "relaxed structure and ground state", "method": {"name": "r²SCAN0", "program": "dft", "in_general": "The crystal is relaxed with density functional theory in a plane-wave PAW code, using r²SCAN0, a hybrid of r²SCAN with a quarter of exact exchange, with spin. DFT starts from a learned potential's guess (PET-MAD or PET-OMat) where that lies near the starting structure, and from the starting structure too where the guess goes far. A few collinear magnetic orders are tried wherever a moment survives, and the relaxation keeps the starting symmetry unless such an order lowers it. All this is at 0 K, for perfectly ordered crystals, without zero-point energy, spin–orbit coupling, a Hubbard U or long-range dispersion forces. Here r²SCAN relaxes each crystal first and searches its magnetic orders. r²SCAN0 then relaxes it again on a coarser k-mesh, and its energy is corrected to the usual mesh by the change that r²SCAN shows between the two. In HSE06, where we tested it, that leaves an error of about 2 meV per atom in an insulator, and up to 20 in a metal. Where both functionals give a crystal no moments and a gap of over 0.15 eV, and r²SCAN shows that the coarser mesh displaces its structure, that is corrected in the same way."}, "structure": {"cell": {"a": 12.082, "b": 25.309, "c": 12.829}, "sites": [["Sr", "16b", 0.1079, 0.2139, 0], ["Sr", "16b", 0.1206, 0.3762, 0.9761], ["V", "16b", 0.1073, 0.1299, 0.2551], ["Se", "16b", 0.0991, 0.0621, 0.9575], ["Se", "16b", 0.1081, 0.4489, 0.7227], ["Se", "16b", 0.1234, 0.022, 0.5069], ["O", "8a", 0, 0, 0.4422], ["O", "16b", 0.015, 0.4229, 0.5289], ["O", "16b", 0.0347, 0.4056, 0.7969], ["O", "16b", 0.0385, 0.2125, 0.5526], ["O", "16b", 0.0474, 0.0524, 0.8374], ["O", "16b", 0.059, 0.1637, 0.1596], ["O", "16b", 0.0721, 0.049, 0.6142], ["O", "16b", 0.0721, 0.1542, 0.3971], ["O", "16b", 0.0794, 0.2152, 0.8011], ["O", "16b", 0.0822, 0.3277, 0.4612], ["O", "16b", 0.0876, 0.3703, 0.1885]], "relaxed_in": "r²SCAN0", "starting_structure": "a measured one from the Crystallography Open Database", "before_relaxation": {"space_group": "Fdd2", "cell": {"a": 12.158, "b": 25.161, "c": 12.859}, "sites": [["Sr", "16b", 0.1094, 0.2143, 0], ["Sr", "16b", 0.1212, 0.3794, 0.9769], ["V", "16b", 0.1055, 0.1305, 0.2555], ["Se", "16b", 0.098, 0.061, 0.9578], ["Se", "16b", 0.1099, 0.4502, 0.7235], ["Se", "16b", 0.1206, 0.0255, 0.5062], ["O", "8a", 0, 0, 0.4412], ["O", "16b", 0.0166, 0.4251, 0.53], ["O", "16b", 0.0352, 0.4066, 0.7971], ["O", "16b", 0.0388, 0.2139, 0.5562], ["O", "16b", 0.0476, 0.0522, 0.8357], ["O", "16b", 0.0553, 0.1654, 0.1604], ["O", "16b", 0.0653, 0.0527, 0.6126], ["O", "16b", 0.0691, 0.1548, 0.3994], ["O", "16b", 0.0763, 0.2198, 0.8026], ["O", "16b", 0.0809, 0.3288, 0.4579], ["O", "16b", 0.0894, 0.3703, 0.1901]]}}, "values": {"volume_Å3_per_atom": 14.86, "density_g_per_cm3": 4.27, "band_gap_eV": 5.24, "least_direct_gap_eV": 5.24, "magnetic_order": "none"}, "measured": ["Measured at an unlisted temperature: a = 12.158 Å, b = 25.161 Å and c = 12.859 Å (Yeon et al., Inorganic Chemistry, 2011; COD 4327890). The relaxed volume is 0.3% smaller. In the measured cell, the relaxed fractional coordinates put every atom within 0.13 Å of its measured place."], "notes_on_the_results": {"notes": ["Relaxed Sr₄V₂O₄(Se₂O₅)(SeO₃)₄: space group Fdd2, 66 atoms in the primitive cell, 14.86 Å³ per atom, 4.27 g/cm³", "Neighbours: Sr1 has 9 O at 2.48 to 3.14 Å. Sr2 has 8 O (7 at 2.52 to 2.76 and 1 at 3.11 Å) [1 more O at 3.31 Å]. V has 5 O (2 at 1.60 to 1.61 and 3 at 1.91 to 2.01 Å, the nearest two 110° apart). Se1, Se2 and Se3 have 3 O at 1.65 to 1.79 Å [SeO₃ trigonal pyramid]. O1 has 2 Se at 1.79 Å (125° apart). O2 has 1 Se at 1.70 Å and 1 V at 1.91 Å (Se–O–V 134°). O3 and O8 have 1 Se at 1.70 to 1.71 Å, 1 V at 1.97 to 2.01 Å (Se–O–V 126 to 129°) and 1 Sr at 2.63 to 2.65 Å. O4 has 1 Se at 1.65 Å and 2 Sr at 2.66 and 3.11 Å. O5 and O11 have 1 Se at 1.68 Å and 3 Sr at 2.55 to 2.76 Å. O6 and O10 have 1 V at 1.60 to 1.61 Å and 1 Sr at 2.48 to 2.58 Å. O7 has 1 Se at 1.66 Å and 3 Sr (1 at 2.52, 1 at 2.90 and 1 at 3.14 Å). O9 has 1 Se at 1.65 Å and 2 Sr at 2.52 and 2.57 Å. The shortest Sr–Se distance is 3.40 Å, Sr–V 3.85 Å and Sr–Sr 3.89 Å.", "DFT ends in this structure both from the starting structure and from a learned potential's guess. Those two relaxations were in r²SCAN, from whose result r²SCAN0 went on.", "Formation energy: −1.912 eV per atom, from fcc Sr (space group Fm-3m, ferromagnetic in the lowest state that our search found in r²SCAN0, unlike the real metal), bcc V (space group Im-3m), trigonal Se (space group P3_121) and O₂ molecules.", "Magnetism: no moments.", "r²SCAN had relaxed the crystal to 15.04 Å³ per atom.", "Band gap (r²SCAN0): 5.24 eV, direct, at Γ. On this structure r²SCAN's gap is 3.11 eV, and direct."]}, "run_times": {"this_calculation": ["The learned potential PET-OMat, first guess at the structure, which DFT may not use (66 atoms): 19 s on 4 vCPUs (AMD EPYC).", "r²SCAN single point, 4 runs (66 atoms): from 36 s (45 k-points) to 54 s (9 k-points, spin-polarised) on 16 vCPUs, summing to 3.0 min.", "r²SCAN single point (66 atoms, 9 k-points): 38 s on 4 vCPUs (AMD EPYC).", "r²SCAN relaxation, 2 runs (66 atoms, 9 k-points, 8 steps): 51 to 55 s each on 16 vCPUs (Intel Xeon).", "r²SCAN0 relaxation (66 atoms, 9 k-points, 9 steps): 4.1 min on 32 vCPUs (Intel Xeon).", "r²SCAN single point with band energies, 2 runs (66 atoms, 9 k-points): 59 s (bands at 26 k-points) and 1.9 min (bands at 41 k-points) on 16 vCPUs.", "r²SCAN0 single point with band energies (66 atoms, 9 k-points, bands at 2 k-points): 1.9 min on 32 vCPUs (Intel Xeon).", "Together these used 5.3 vCPU-hours."]}}